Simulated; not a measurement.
{"formula": "Fe11Ti5O24", "space_group": "P1", "property": "Bader charges", "method": {"name": "r²SCAN+U (U = 2.5 eV on Fe and 1.4 eV on Ti), with Bader's analysis of the density", "program": "our DFT code", "known_error": "In our tests on over 100 crystals, our DFT code's and VASP's mean charges of an element differed by 0.01 e in the median, and by about 0.3 e at most, in perchlorates, where our DFT code's match a calculation with all the electrons."}, "notes": ["Sites are numbered by element in the order of the structure's list, and are given only where an element's atoms differ by 0.05 e or more.", "A Bader charge is not an oxidation state: in a salt it's usually smaller, and in an alloy it also counts how the atoms share the space.", "Our own script averages the atoms' charges, and gives any maximum of the density on a bond between two like atoms of a non-metal or metalloid to those atoms.", "The remaining notes are on the crystal's structure and ground state.", "In our tests on oxides, the gap in r²SCAN with a U missed measured ones by 0.5 eV on average, and was about as often too wide as too narrow.", "r²SCAN+U can choose the wrong magnetic order, or give one to a crystal that really has none."], "values": {"mean_charges_e": {"Fe": 1.73, "Ti": 2.35, "O": -1.28}, "charges_of_unlike_sites_e": {"Fe1": 1.52, "Fe2": 1.89, "Fe3": 1.52, "Fe4": 1.52, "Fe5": 1.93, "Fe6": 1.53, "Fe7": 1.89, "Fe8": 1.89, "Fe9": 1.52, "Fe10": 1.9, "Fe11": 1.91, "O1": -1.29, "O2": -1.26, "O3": -1.28, "O4": -1.3, "O5": -1.27, "O6": -1.29, "O7": -1.28, "O8": -1.28, "O9": -1.29, "O10": -1.32, "O11": -1.29, "O12": -1.3, "O13": -1.26, "O14": -1.28, "O15": -1.3, "O16": -1.29, "O17": -1.27, "O18": -1.27, "O19": -1.29, "O20": -1.29, "O21": -1.3, "O22": -1.29, "O23": -1.25, "O24": -1.26}, "mean_basin_volumes_Å3": {"Fe": 8.5, "Ti": 6.9, "O": 12.0}}, "structure": {"cell": {"a": 7.529, "b": 7.476, "c": 8.812, "alpha": 66.69, "beta": 66.7, "gamma": 85.46}, "sites": [["Fe", "1a", 0, 0, 0], ["Fe", "1a", 0.0015, 0.4959, 1.0003], ["Fe", "1a", 0.0703, 0.0569, 0.2891], ["Fe", "1a", 0.2531, 0.7435, 0.5001], ["Fe", "1a", 0.3189, 0.8127, 0.7946], ["Fe", "1a", 0.5054, 0.4929, 0.0049], ["Fe", "1a", 0.4983, 0.992, 0.0058], ["Fe", "1a", 0.5731, 0.5657, 0.2952], ["Fe", "1a", 0.7476, 0.2453, 0.5015], ["Fe", "1a", 0.7559, 0.745, 0.5061], ["Fe", "1a", 0.8131, 0.3116, 0.7951], ["Ti", "1a", 0.0629, 0.5608, 0.2895], ["Ti", "1a", 0.2505, 0.2519, 0.4982], ["Ti", "1a", 0.3146, 0.3122, 0.7963], ["Ti", "1a", 0.5686, 0.0553, 0.2935], ["Ti", "1a", 0.8153, 0.8104, 0.7956], ["O", "1a", 0.0053, 0.8078, 0.8867], ["O", "1a", 0.074, 0.2585, 0.3989], ["O", "1a", 0.0882, 0.2417, 0.729], ["O", "1a", 0.0871, 0.2374, 0.0324], ["O", "1a", 0.2221, 0.5849, 0.0543], ["O", "1a", 0.2457, 0.5734, 0.7468], ["O", "1a", 0.2545, 0.5498, 0.382], ["O", "1a", 0.3202, 0.004, 0.8915], ["O", "1a", 0.3356, 0.9944, 0.5506], ["O", "1a", 0.3414, 0.9777, 0.2476], ["O", "1a", 0.4653, 0.3394, 0.5551], ["O", "1a", 0.4911, 0.314, 0.2548], ["O", "1a", 0.502, 0.3027, 0.8852], ["O", "1a", 0.5736, 0.7558, 0.394], ["O", "1a", 0.582, 0.7339, 0.747], ["O", "1a", 0.5885, 0.7323, 0.055], ["O", "1a", 0.7201, 0.0907, 0.0568], ["O", "1a", 0.7412, 0.0647, 0.7573], ["O", "1a", 0.7518, 0.0552, 0.3895], ["O", "1a", 0.8199, 0.5033, 0.8917], ["O", "1a", 0.8312, 0.4783, 0.5516], ["O", "1a", 0.8364, 0.4855, 0.2394], ["O", "1a", 0.9676, 0.8271, 0.5668], ["O", "1a", 0.9879, 0.8092, 0.2546]], "relaxed_in": "r²SCAN+U (U = 2.5 eV on Fe and 1.4 eV on Ti)", "starting_structure": "a calculated one from the Materials Project"}, "ground_state": {"method": "r²SCAN+U", "program": "our DFT code", "energy_above_hull_meV_per_atom": 18, "magnetic_order": "ferrimagnetic"}, "run_times": {"this_property": ["Our DFT code, r²SCAN+U single point with Bader charges (40 atoms, 100 k-points, spin-polarised): 6.2 min on 16 vCPUs (AMD EPYC)."]}}